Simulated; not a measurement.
{"formula": "Ti2CoIr2CuGa2", "space_group": "P-4m2", "property": "Mössbauer parameters", "of": {"nucleus": "193Ir"}, "method": {"name": "r²SCAN", "program": "dft", "known_error": "These runs use the DFT code's usual PAW data, as the ground state did."}, "notes": ["The hyperfine field rests on the calculated magnetic order, leaves out its orbital and dipolar parts, which can be as large, and isn't given as a value. It has hardly been tested at this nucleus, and may be several times off.", "Spin–orbit coupling is left out, which can move the gradients at and beside Ir. In our tests it moved some heavy elements' by next to nothing, and Bi's in Bi₂Se₃ by over half.", "The gradients are those of the magnetic state, whose order, uneven filling of the orbitals or slight distortion can give a site a gradient or an asymmetry that the structure's symmetry forbids.", "The remaining notes are on the crystal's structure and ground state.", "r²SCAN puts the magnetic metals Cr, Fe and Co too low in energy beside many of their compounds, so one that has been made can seem unstable, most of all where that element is among its competing phases.", "r²SCAN can give a metal moments that are too large, or that the real one lacks, and can choose the wrong order."], "caution": "Some of these results are doubtful; see the notes after them.", "values": {"sites": {"Ir1": {"isomer_shift_mm_per_s": 0.99, "quadrupole_splitting_mm_per_s": 0.43, "Vzz_1e21_V_per_m2": 2.8, "asymmetry": 0, "Vzz_axis": "along c", "contact_hyperfine_field_T": null}, "Ir2": {"isomer_shift_mm_per_s": 0.89, "quadrupole_splitting_mm_per_s": -0.46, "Vzz_1e21_V_per_m2": -2.99, "asymmetry": 0, "Vzz_axis": "along c", "contact_hyperfine_field_T": null}}, "mean_isomer_shift_mm_per_s": 0.94}, "structure": {"cell": {"a": 4.266, "c": 6.047}, "sites": [["Ti", "2g", 0, 0.5, 0.2458], ["Co", "1a", 0, 0, 0], ["Ir", "1b", 0.5, 0.5, 0], ["Ir", "1d", 0, 0, 0.5], ["Cu", "1c", 0.5, 0.5, 0.5], ["Ga", "2g", 0, 0.5, 0.7512]], "relaxed_in": "r²SCAN", "starting_structure": "a calculated one from the Open Quantum Materials Database"}, "ground_state": {"method": "r²SCAN", "program": "dft", "energy_above_hull_meV_per_atom": 26, "magnetic_order": "antiferromagnetic"}, "notes_on_the_results": {"notes": ["The parameters are for atoms at rest. Velocities are for the γ ray of 73 keV. The splitting has the sign of eQVzz, for the ground level's tabulated quadrupole moment Q of +751 mb (Stone, IAEA, INDC(NDS)-0833, 2021). A site's number counts its element's sites in the structure's order.", "At Ir1 the calculation gives a contact hyperfine field of zero.", "At Ir2, a coarser mesh of k-points changes the quadrupole splitting by 0.04 mm/s.", "At Ir2 the calculation gives a contact hyperfine field of size 22.4 T.", "By Löwdin's projections in the DFT code, Ir1's d orbitals hold 8.06 electrons, and dxy + dx²−y² − (dxz + dyz)/2 − dz² is −0.04, with z along the axis of Vzz; Ir2's d orbitals hold 8.11 electrons, and dxy + dx²−y² − (dxz + dyz)/2 − dz² is +0.05, with z along the axis of Vzz. These counts move charge from anions to cations, so they compare only between sites with like neighbours, and to about 0.03 electron. A positive imbalance makes Vzz more positive, but uneven p orbitals, which aren't counted, often outweigh it.", "The isomer shift is against Ir metal, from the density at the nucleus by a straight line that is fitted to the measured shifts of 7 sites. So few sites make the known error itself unsure, and five of them are complex ions, which we calculated in salts of our own choice."]}, "run_times": {"this_property": ["r²SCAN single point with electric field gradients (16 atoms, 864 k-points, spin-polarised): 1.7 min on 16 vCPUs (Intel Xeon).", "r²SCAN single point with electric field gradients on a coarser k-mesh as a check (16 atoms, 392 k-points, spin-polarised): 2.6 min on 4 vCPUs (Intel Xeon).", "r²SCAN single point (16 atoms, 384 k-points, spin-polarised): 85 s on 16 vCPUs (AMD EPYC).", "Together these used 60 vCPU-minutes."]}}